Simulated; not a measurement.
{"formula": "Cu2CdGeTe2Se2", "space_group": "C2", "property": "point defect", "of": {"defect": "F on Se's site"}, "method": {"name": "DD-RSH-CAM supercell at one k-point, with the atoms held where r²SCAN+rVV10 left them after a search in PBEsol, and corrected for its size", "program": "VASP 6.6.1, with our DFT code for the band gap and the permittivities, and pydefect 0.10.1 for the correction", "known_error": "Seventeen donors' levels were 0.19 eV from measured ones on average, but the six deeper than 0.1 eV were 0.4 off and the worst 1.7."}, "notes": ["Those differ slightly, which adds to the error of any difference between the runs, and can by itself fail a check.", "Charges from +1 to −1 were calculated, in a supercell of 48 atoms whose images lie 11.0 Å apart. There, at one mean-value k-point, away from Γ, VASP relaxed eleven defect structures with PBEsol, and then, with r²SCAN+rVV10, the best at each charge that the defect held. A relaxation stops, often at its first step in the second functional, once it is predicted to gain under 4 meV more in the first or 8 meV in the second, and that gain is counted. One that runs out of steps may have up to 50 meV left. The size correction (after Kumagai and Oba) uses a static permittivity of 12.5 to 13.6 by axis, from our DFT code's perturbation theory with r²SCAN. That functional gives this crystal a direct gap of only 0.20 eV, so the permittivity is a rough one, from a coarse k-mesh that avoids the points of high symmetry.", "Only the nearest neighbours are listed, so longer bonds may be left out.", "The remaining notes are on the crystal's structure and ground state.", "The ground state's two gaps alone don't show whether spin–orbit coupling has inverted the bands.", "r²SCAN+rVV10 puts Cu's and Ag's filled d levels too high, so such a compound's gap is typically 0.6 to 1.1 eV too narrow, and can close."], "values": {"host_band_gap_eV": 1.06, "stable_charges": [1, -1], "transition_levels": [{"charges": "+1/-1", "above_valence_band_eV": 0.67, "below_conduction_band_eV": 0.38}]}, "structure": {"cell": {"a": 12.835, "b": 5.953, "c": 5.943, "beta": 116.65}, "sites": [["Cu", "4c", 0.2498, 0, 0.2764], ["Cd", "2a", 0, 0.4912, 0], ["Ge", "2b", 0, 0.0285, 0.5], ["Te", "4c", 0.1401, 0.7749, 0.8708], ["Se", "4c", 0.1336, 0.2421, 0.3976]], "relaxed_in": "r²SCAN+rVV10", "starting_structure": "a calculated one from the Open Quantum Materials Database"}, "ground_state": {"method": "r²SCAN+rVV10", "program": "our DFT code", "energy_above_hull_meV_per_atom": 21, "magnetic_order": "none"}, "notes_on_the_results": {"notes": ["VASP then ran DD-RSH-CAM on two of the defect's structures and on the perfect cell, with the atoms held. Those are the states that were stable in r²SCAN or might become so, and the hybrid hasn't tested any other charge. The valence-band top is the perfect cell's highest level, moved by r²SCAN's step from its k-point to the true top, and the gap of 1.1 eV is DD-RSH-CAM's by our DFT code. These values leave out spin–orbit coupling, which narrows the ground state's gap by 0.07 eV. DD-RSH-CAM's share of exact exchange falls from 100% at short range to 7% at long range, which is the inverse of the crystal's electronic permittivity, and is half way between at 0.4 Å. In our tests DD-RSH-CAM gives Cu₂O its measured gap, but makes those of CuCl, CuBr and CuI 0.5 to 0.8 eV too wide.", "As the Fermi level rises through the gap, the defect's charge goes from +1 to −1. (+1/−1) lies 0.67 eV above the valence-band top and 0.38 eV below the conduction-band bottom. It takes more than one electron at once (negative U), and there the charge 0 lies 0.38 eV higher by a hydrogen-like estimate.", "Counting from the valence-band top, the study from r²SCAN+rVV10's energies, in HSE06's gap of 0.8 eV, has (+1/−1) at 0.37 eV. That puts (+1/−1) 0.41 eV below HSE06's conduction-band bottom.", "At a charge of +1, it has 1 Ge at 1.83 Å and 1 Cd at 2.58 Å, where Se had 2 Cu at 2.40 Å, 1 Ge at 2.42 Å and 1 Cd at 2.66 Å (of which 2 Cu are now 3.54 to 3.61 Å away), and lies 0.9 Å off the site. At a charge of −1, it has 2 Cu at 2.08 to 2.18 Å and 1 Cd at 2.31 Å, where Se had 2 Cu at 2.40 Å, 1 Ge at 2.42 Å and 1 Cd at 2.66 Å (of which 1 Ge is now 2.94 Å away), and lies 0.8 Å off the site."]}, "run_times": {"this_property": ["Our DFT code, r²SCAN DFPT permittivity and Born charges with their ground state (8 atoms, 200 k-points, 9×9×9 k-mesh for the density and further k-points of its own for the field's response): 2.4 min on 16 vCPUs (AMD EPYC).", "Our DFT code, RPA@r²SCAN dielectric matrix at one q-point with its ground state (8 atoms, 4 k-points, 847 empty bands, 150 eV screening cutoff): 24 s on 16 vCPUs (AMD EPYC).", "Our DFT code, DD-RSH-CAM single point (8 atoms, 75 k-points): 2.6 min on 16 vCPUs (AMD EPYC).", "Our DFT code, DD-RSH-CAM's screened stand-in single point with band energies (8 atoms, 75 k-points, bands at 1 k-point): 2.3 min on 16 vCPUs (AMD EPYC).", "Our DFT code, r²SCAN single point, 2 runs (8 atoms): 12 s (48 k-points) and 20 s (200 k-points) on 4 vCPUs (AMD EPYC).", "Our DFT code, r²SCAN single point with band energies (8 atoms, 135 k-points, bands at 179 k-points): 12 s on 16 vCPUs (Intel Xeon).", "Our DFT code, r²SCAN single point with band energies (8 atoms, 135 k-points, bands at 5 k-points): 14 s on 4 vCPUs (AMD EPYC).", "Our DFT code, HSE06 single point with band energies, 2 runs (8 atoms, 75 k-points): 2.1 min (bands at 1 k-point) and 2.5 min (bands at 5 k-points) on 16 vCPUs (AMD EPYC).", "Our DFT code, HSE06 single point (8 atoms, 75 k-points): 99 s on 16 vCPUs (AMD EPYC).", "Our DFT code, r²SCAN single point with band energies (8 atoms, 5×5×5 k-mesh, bands at 4 k-points): 20 s on 4 vCPUs (AMD EPYC).", "Our DFT code, r²SCAN DFPT permittivity and Born charges with their ground state (8 atoms, 42 k-points): 3.2 min on 16 vCPUs (AMD EPYC).", "Our DFT code, r²SCAN DFPT Γ-point phonons with their ground state (8 atoms, 42 k-points): 15 min on 16 vCPUs (AMD EPYC).", "pydefect, finite-size charge corrections, 12 runs: 2 to 3 s each on 4 vCPUs (AMD EPYC), summing to 26 s.", "Its runs, timed or not, include those on the perfect crystal, and the semilocal search for the defect's structures."]}}